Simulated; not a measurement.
{"subject": "Diffusion of one Mo adatom on Cu(100) with Mo in a quarter of its top layer", "series": ["Adatoms on Cu(100) with Mo in a quarter of its top layer, in which the adatom changes", "Mo adatoms on Cu(100), with a solute in a quarter of its top layer, in which the solute changes"], "substrate": "The cell has Cu₇₆Mo₄ and one adatom, in 10.08 × 10.08 Å at 90°, and is 22.6 Å high. It was cut from the fcc crystal (a = 3.564 Å in PBEsol), with close-packed rows along x, and its lowest 32 atoms are held. The added element's arrangement is a chosen model, p(2×2), and wasn't compared with others, such as mixed, clustered or misfitted ones. In PBEsol the slab's moments of over 0.3 μB are of both signs. The clean slab was relaxed in each semilocal method, also from one random shake, which found nothing lower by over 0.02 eV. No other reconstruction was tried, whatever the real face does.", "method": {"PBEsol": "Plane-wave PAW in the DFT code, with a cutoff of 420 eV (the middle of a smooth one), 3 × 3 k-points centred on Γ, Gaussian smearing of 0.15 eV extrapolated to zero, and a dipole correction. Spin is collinear, with a free moment. Each site and saddle is converged to 0.03 eV/Å on DFT's own forces, and each saddle's DFT curvature along its path is negative or nearly zero, unless a doubt says otherwise. Forces had an SCF tolerance of 1e-6 eV an atom, which is looser than the default. Each energy had the default, and the program's search for lower electronic states. In a magnetic slab that search keeps the order of the slab's moments.", "r²SCAN+rVV10": "Converged in the same way at its own lattice constant (-0.1%), with a cutoff of 450 eV. Its points began at PBEsol's, and it had no search of its own for other sites or paths.", "RPBE": "Converged in the same way at its own lattice constant (+3.1%), with a cutoff of 420 eV. Its points began at PBEsol's, and it had no search of its own for other sites or paths.", "search": "The learned potential PET-MAD-S v1.6.0, corrected to this case's 60 PBEsol points, proposed the structures. From 15 unlike places it found 2 sites and traced 2 paths between sites, and 6 exchanges with one surface atom, of which DFT followed the lowest if it came within about 0.6 eV of the hops. Every energy here is DFT's, but which sites a saddle joins, and the stability of each point in other directions, rest on that corrected potential.", "left_out": "The energies have no zero-point or thermal part, and no spin–orbit coupling. The cell is neutral, and the surface has no defects but those named."}, "known_errors": ["No measurement on a strained, capped, alloyed or partly covered metal was compared. Against 87 measured barriers on flat faces, mostly of metals, r²SCAN+rVV10's median error is 26% (0.08 eV), more often too high than too low, which misses our mark of 20%. Between cases that share an adatom or a substrate and differ by over 0.1 eV, it has the right order in 169 of 186 pairs, with a mean error of 47% of the mean difference. The measurements have errors too, and those of different laboratories sometimes differ severalfold. On the 67 that all three have, the median errors are 25% in r²SCAN+rVV10, 26% in PBEsol and 19% in RPBE.", "Against 26 measured adsorption energies of metal atoms, nearly all on metals, r²SCAN+rVV10's median error is 26% (0.53 eV; always guessing the measured median gives 15%), and it binds too strongly in 21. That misses our mark of 10%.", "A harder search from other starts, begun on another potential, was made for 24 random cases of this sort. It changed none of 31 barriers by over 0.03 eV, and 2 more had a value in only one of the searches. Rearranged structures are only met by chance, and it met one over 0.1 eV below the usual search's lowest in 1 of those cases. In one its lowest site was 1.6 eV (20%) higher.", "In 15 random cases on flat metals, two more layers with a finer k-mesh and more vacuum changed barriers by a mean of 0.01 eV (2% of their mean size) and at most 0.03 eV, and adsorption energies by a mean of 0.04 eV (1% or less of their mean size) and at most 0.14 eV. In 1 case the larger cell gave no barrier. In one more the two cells' lowest sites were unlike structures, 2.8 eV apart.", "In 11 random cases on flat metals, a wider cell changed barriers by a mean of 0.01 eV (3% of their mean size) and at most 0.07 eV, and adsorption energies by a mean of 0.04 eV (1% of their mean size) and at most 0.11 eV. In one more the two cells' lowest sites were unlike structures, 1.1 eV apart."], "meanings": "An adsorption energy is from the clean slab and the free atom, and is negative where the atom binds. A barrier for hopping is the highest saddle on the lowest route that was found from the adatom's lowest site to a copy of it, less that site's energy. A structure counts as rearranged, and not as a site, if an atom of the slab has left its place, or if the adatom lies over 2 Å below where it would touch the slab from above (by covalent radii).", "doubts": ["Some of these results are doubtful; see the notes after them."], "energies_eV": {"barrier for hopping, in the easiest direction": {"PBEsol": 1.038, "r²SCAN+rVV10": 1.097, "RPBE": 1.099}, "adsorption energy": {"PBEsol": -5.66, "r²SCAN+rVV10": -4.228, "RPBE": -4.278}}, "not_found": ["The barrier for exchange with a surface atom isn't given in PBEsol, r²SCAN+rVV10 and RPBE, as a structure that it uses has a whole endless row of the surface slid along, which only so small a cell allows.", "The energy after an exchange from the adatom's lowest site isn't given in PBEsol, as a structure that it uses has a whole endless row of the surface slid along, which only so small a cell allows."], "agreement_between_methods": ["The barrier for hopping spans 0.061 eV among these 3 methods, or 6% of their mean size.", "The adsorption energy spans 1.432 eV among these 3 methods, or 30% of their mean size.", "They agree on the sign of each energy that more than one of them gives."], "rates_per_second": {"about": "At 25, 100, 250 and 400 °C, for crossing one copy of that saddle from the site that its barrier counts from, by transition-state theory with no tunnelling or recrossing. Every method takes PBEsol's prefactors, which treat the adatom alone, on a held slab, as a quantum harmonic oscillator. The prefactors haven't been checked against measurements, and an error of 0.1 eV in a barrier changes a rate 49-fold at 25 °C and 5.6-fold at 400 °C.", "hopping, in the easiest direction": {"prefactor": "6.7e12, 6.6e12, 6.5e12, 6.5e12 (from vibrations of 3.5, 3.9 and 7.8 THz at the site, and 2.5 and 6.6 THz across the saddle)", "PBEsol": "1.9e-5, 6.3e-2, 6.5e2, 1.1e5", "r²SCAN+rVV10": "1.9e-6, 1.0e-2, 1.8e2, 4.0e4", "RPBE": "1.8e-6, 9.4e-3, 1.7e2, 3.8e4", "fastest_over_slowest": "11, 6.7, 3.9, 2.9"}}, "routes_in_PBEsol": {"barrier for hopping, in the easiest direction": "Routes of this height span the whole plane. On the corrected potential one of them has 4 moves, of 2.9, 2.9, 2.1 and 2.1 Å, and advances by (-5.0, -5.0) Å."}, "sites_and_saddles_in_PBEsol": {"lowest site": {"place": "0.3 Å from a fourfold hollow", "nearest_neighbours_A": "1 Mo at 2.08", "height_over_the_clean_slab's_outermost_atom_A": 1.45, "most_displaced_atom_of_the_slab": "Mo, by 0.15 Å", "adatom's_Bader_charge_e": 0.27, "adatom's_Hirshfeld_moment_muB_along_the_top_layer's": -0.08, "change_in_the_work_function_eV": -0.37, "atoms_around_the_adatom_A": "Mo 0.00 0.00 0.00; Mo 1.13 1.14 -1.32; Cu 1.09 -1.49 -1.64; Cu -1.50 1.09 -1.64; Cu -1.49 -1.49 -1.55; Cu -0.17 -0.17 -3.38; Cu 2.34 -0.17 -3.40; Cu -0.18 2.34 -3.40; Cu 3.65 1.06 -1.68; Cu 1.05 3.66 -1.67; Cu 3.59 -1.44 -1.62"}, "saddle of the hop": {"energy_over_the_lowest_site_eV": 1.038, "nearest_neighbours_A": "1 Cu at 2.35, 2 Mo at 2.42, 2 Cu at 2.69", "height_over_the_clean_slab's_outermost_atom_A": 1.27, "most_displaced_atom_of_the_slab": "Cu, by 0.83 Å", "adatom's_Bader_charge_e": 0.11, "adatom's_Hirshfeld_moment_muB_along_the_top_layer's": 0.0, "change_in_the_work_function_eV": -0.38, "adatom's_rough_share_of_the_motion_along_the_path": 0.65, "atoms_around_the_adatom_A": "Mo 0.00 0.00 0.00; Cu 0.00 0.00 -2.35; Mo 2.13 0.00 -1.14; Mo -2.13 0.00 -1.15; Cu 0.00 -2.31 -1.37; Cu 0.00 2.31 -1.37; Cu -2.52 2.51 -1.42; Cu -2.52 -2.51 -1.42; Cu 2.53 -2.50 -1.42; Cu 2.53 2.50 -1.42; Cu -1.43 1.39 -3.38; Cu -1.43 -1.39 -3.38; Cu 1.43 1.39 -3.38; Cu 1.43 -1.39 -3.38"}, "saddle of the exchange, whose barrier isn't given": {"nearest_neighbours_A": "1 Mo at 2.06", "height_over_the_clean_slab's_outermost_atom_A": 1.51, "most_displaced_atom_of_the_slab": "Cu, by 0.77 Å", "adatom's_Bader_charge_e": 0.28, "adatom's_Hirshfeld_moment_muB_along_the_top_layer's": -0.03, "change_in_the_work_function_eV": -0.3, "adatom's_rough_share_of_the_motion_along_the_path": 0.02, "atoms_around_the_adatom_A": "Mo 0.00 0.00 0.00; Mo -0.80 1.33 -1.36; Cu 1.13 -1.66 -1.52; Cu -1.59 -1.31 -1.46; Cu 1.78 0.87 -1.60; Cu 0.32 -0.14 -3.40; Cu -3.33 1.06 -1.72; Cu 3.51 -1.27 -1.44; Mo -0.77 -3.69 -1.57; Cu -2.16 -0.06 -3.49; Cu 1.63 3.50 -1.63"}, "end of the exchange": {"energy_over_the_lowest_site_eV": -0.923, "nearest_neighbours_A": "1 Mo at 2.34, 1 Mo at 2.46, 2 Cu at 2.50, 1 Cu at 2.52, 1 Cu at 2.54", "height_over_the_clean_slab's_outermost_atom_A": -0.01, "most_displaced_atom_of_the_slab": "Cu, by 3.07 Å, with its neighbours 1 Cu at 2.35, 1 Cu at 2.48, 1 Mo at 2.50, 1 Mo at 2.74 Å", "place": "in the place of the atom that it pushed out", "adatom's_Bader_charge_e": 0.36, "adatom's_Hirshfeld_moment_muB_along_the_top_layer's": 0.0, "change_in_the_work_function_eV": -0.01, "atoms_around_the_adatom_A": "Mo 0.00 0.00 0.00; Mo 0.85 2.18 0.04; Mo 0.79 -2.33 0.07; Cu -0.48 1.20 -2.14; Cu -1.22 -1.40 1.67; Cu 2.51 -0.10 0.18; Cu -0.49 -1.37 -2.08; Cu -2.74 -0.08 0.21; Cu -1.67 2.26 -0.20; Cu 2.03 1.13 -1.98; Cu 2.01 -1.33 -1.96; Cu -1.71 -2.61 -0.28; Cu -2.98 1.12 -1.98; Cu -3.00 -1.35 -1.98; Cu 0.81 -0.10 -3.79; Cu 3.39 2.27 -0.20; Cu -0.43 3.66 -1.89; Cu 3.35 -2.47 -0.18; Cu -1.74 -0.11 -3.79"}, "other site 1": {"energy_over_the_lowest_site_eV": 0.0, "place": "0.3 Å from a fourfold hollow", "nearest_neighbours_A": "1 Mo at 2.08", "height_over_the_clean_slab's_outermost_atom_A": 1.45, "most_displaced_atom_of_the_slab": "Mo, by 0.15 Å", "adatom's_Bader_charge_e": 0.27, "adatom's_Hirshfeld_moment_muB_along_the_top_layer's": -0.08, "change_in_the_work_function_eV": -0.37, "atoms_around_the_adatom_A": "Mo 0.00 0.00 0.00; Mo 1.13 1.14 -1.32; Cu 1.09 -1.49 -1.64; Cu -1.50 1.09 -1.64; Cu -1.49 -1.49 -1.55; Cu -0.17 -0.17 -3.38; Cu 2.34 -0.17 -3.40; Cu -0.17 2.34 -3.40; Cu 3.66 1.06 -1.67; Cu 1.06 3.66 -1.67; Cu 3.59 -1.44 -1.62; Cu -1.45 3.59 -1.62"}}, "clean_surface": {"work_function_eV": {"PBEsol": 4.53, "r²SCAN+rVV10": 4.48, "RPBE": 4.25}, "top_layer's_d_band_centre_from_the_Fermi_level_eV": {"PBEsol": {"Cu": -2.55, "Mo": -0.34}}, "largest_Hirshfeld_moment_of_an_atom_muB": {"PBEsol": 1.53, "r²SCAN+rVV10": 2.57, "RPBE": 2.37}}, "free_atom": {"moment_muB": {"PBEsol": 6.0, "r²SCAN+rVV10": 6.0, "RPBE": 6.0}}, "notes_on_the_results": {"doubts": ["PBEsol converged on a lower saddle than the one given, which the search's last paths don't include, so it may have missed a lower route.", "For the saddle of the hop, the program warned in RPBE that it couldn't confirm the electronic state as the lowest."]}, "run_times": ["r²SCAN+rVV10 relaxation of a bulk metal in the DFT code (1 atoms): 8 s on 8 vCPUs (AMD EPYC).", "r²SCAN+rVV10 relaxation of a clean slab (80 atoms): 1,113 s on 16 vCPUs (AMD EPYC).", "PBEsol relaxation of a bulk metal in the DFT code (1 atoms): 7 s on 8 vCPUs (AMD EPYC).", "PBEsol relaxation of a clean slab, 2 runs (80 atoms): 47 to 479 s each on 16 vCPUs (AMD EPYC).", "search for sites and paths on the learned potential PET-MAD-S v1.6.0 (81 atoms): 432 s on 8 vCPUs (AMD EPYC).", "PBEsol single points that steer the search in the DFT code, 13 runs (81 atoms): 427 to 1,511 s each on 16 vCPUs (AMD EPYC, AMD EPYC 9755, Intel Xeon, Intel Xeon 6975P-C).", "search for sites and paths on the learned potential PET-MAD-S v1.6.0, corrected to the DFT points so far, 9 runs (81 atoms): 610 to 1,020 s each on 8 vCPUs (AMD EPYC, Intel Xeon).", "PBEsol points that settle a minimum, and its search for lower states, in the DFT code, 4 runs (81 atoms): 825 to 2,179 s each on 16 vCPUs (AMD EPYC, Intel Xeon, Intel Xeon 6975P-C).", "PBEsol points that settle a saddle, and its search for lower states, in the DFT code, 6 runs (81 atoms): 774 to 4,538 s each on 16 vCPUs (AMD EPYC, Intel Xeon).", "PBEsol single point of a clean slab, with the search for lower states, in the DFT code (80 atoms): 799 s on 16 vCPUs (Intel Xeon).", "PBEsol states of a free atom in the DFT code (1 atoms): 10 s on 8 vCPUs (AMD EPYC).", "PBEsol single points for the adatom's vibrations in the DFT code, 2 runs (81 atoms): 458 to 1,201 s each on 16 vCPUs (Intel Xeon, Intel Xeon 6975P-C).", "r²SCAN+rVV10 single point of a clean slab, with the search for lower states, in the DFT code (80 atoms): 1,355 s on 16 vCPUs (Intel Xeon).", "r²SCAN+rVV10 states of a free atom in the DFT code (1 atoms): 25 s on 8 vCPUs (AMD EPYC).", "r²SCAN+rVV10 points that settle a saddle, and its search for lower states, in the DFT code, 2 runs (81 atoms): 3,227 to 6,336 s each on 16 vCPUs (AMD EPYC 9755).", "r²SCAN+rVV10 points that settle a minimum, and its search for lower states, in the DFT code (81 atoms): 3,594 s on 16 vCPUs (Intel Xeon).", "RPBE relaxation of a bulk metal in the DFT code (1 atoms): 6 s on 8 vCPUs (AMD EPYC).", "RPBE relaxation of a clean slab, 2 runs (80 atoms): 101 to 709 s each on 16 vCPUs (AMD EPYC).", "RPBE single point of a clean slab, with the search for lower states, in the DFT code (80 atoms): 685 s on 16 vCPUs (AMD EPYC).", "RPBE states of a free atom in the DFT code (1 atoms): 9 s on 8 vCPUs (AMD EPYC).", "RPBE points that settle a saddle, and its search for lower states, in the DFT code, 2 runs (81 atoms): 1,664 to 3,758 s each on 16 vCPUs (AMD EPYC).", "RPBE points that settle a minimum, and its search for lower states, in the DFT code (81 atoms): 1,069 s on 16 vCPUs (AMD EPYC)."]}